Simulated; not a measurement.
{"series": "Capture at the levels of In_Hf–S_O in monoclinic HfO₂", "what_changes": "the charge", "about": "These values are gathered from the members' own records, and the series may have further members that aren't given here. A pair of members is compared in the methods that have both. The methods disagree on it if two put it in opposite orders, each by more than any stated margin, and it's otherwise too close to tell if one is within that margin. Signs are counted likewise. A percentage is null where the mean size is within the margin. Agreement between methods doesn't show that they're right.", "quantities": [{"quantity": "the level above the valence band, in eV", "methods_and_checks": ["DFT, in supercells of 120 to 224 sites, with the screened hybrid HSE06, r²SCAN with 1/ε∞ of exact exchange (DD-r²SCAN), the middle-range hybrid HISS and plain r²SCAN. Each has its own band edges and its own curves, along the line between the two charges' minima. A small v is a vacancy. HSE06's levels passed their lab check, missing 55 measured ones, mostly in Si, Ge and GaN, by 0.13 eV on average (10% of the gap), while HISS's and r²SCAN's failed it. HSE06's differences within a host missed by 0.14 eV, nearly their own mean size, its only three in oxides were about 0.4 eV too shallow, and no gate oxide or silicon nitride was checked."], "members": [{"member": "(+2/+1)", "note": "It lies on site 2 of O's 2 kinds (3 Hf at a mean 2.08 Å in the crystal). +2 is never the stable charge. Its own record has further notes. In In_Hf–S_O(+2), S has left its site. In In_Hf–S_O(+1), S has left its site.", "HSE06": 1.27, "DD-r²SCAN": 1.68, "HISS": 1.69, "r²SCAN": 0.61}, {"member": "(+1/0)", "note": "It lies on site 2 of O's 2 kinds (3 Hf at a mean 2.08 Å in the crystal). 0 is never the stable charge. Its own record has further notes. In In_Hf–S_O(+1), S has left its site.", "HSE06": 2.73, "DD-r²SCAN": 3.07, "HISS": 3.37, "r²SCAN": 1.77}, {"member": "(0/-1)", "note": "It lies on site 2 of O's 2 kinds (3 Hf at a mean 2.08 Å in the crystal). 0 is never the stable charge.", "HSE06": 1.67, "DD-r²SCAN": 2.07, "HISS": 2.12}]}, {"quantity": "the mean of the two charges' relaxation energies, in eV", "methods_and_checks": ["DFT, in supercells of 120 to 224 sites, with the screened hybrid HSE06, r²SCAN with 1/ε∞ of exact exchange (DD-r²SCAN), the middle-range hybrid HISS and plain r²SCAN. Each has its own band edges and its own curves, along the line between the two charges' minima. A small v is a vacancy. These missed their lab check: 20 in HSE06, mostly in GaN, were too large by 0.17 eV on average (53% of their mean), as an offset and not a factor, though changes within a host were good to 28%."], "members": [{"member": "(+2/+1)", "note": "It lies on site 2 of O's 2 kinds (3 Hf at a mean 2.08 Å in the crystal). +2 is never the stable charge. Its own record has further notes. In In_Hf–S_O(+2), S has left its site. In In_Hf–S_O(+1), S has left its site. r²SCAN's rests on an extended curve.", "HSE06": 1.33, "DD-r²SCAN": 1.41, "HISS": 1.49, "r²SCAN": 1.15}, {"member": "(+1/0)", "note": "It lies on site 2 of O's 2 kinds (3 Hf at a mean 2.08 Å in the crystal). 0 is never the stable charge. Its own record has further notes. In In_Hf–S_O(+1), S has left its site.", "HSE06": 2.27, "DD-r²SCAN": 2.37, "HISS": 2.51, "r²SCAN": 2.05}, {"member": "(0/-1)", "note": "It lies on site 2 of O's 2 kinds (3 Hf at a mean 2.08 Å in the crystal). 0 is never the stable charge.", "HSE06": 1.27, "DD-r²SCAN": 1.32, "HISS": 1.4, "r²SCAN": 1.06}], "agreement": {"margin": 0.03, "all methods": {"on_each_member's_sign": {"agree": 3, "disagree": 0}, "on_each_pair's_order": {"agree": 3, "disagree": 0}}, "DD-r²SCAN against HSE06": {"on_each_member's_sign": {"agree": 3, "disagree": 0}, "on_each_pair's_order": {"agree": 3, "disagree": 0}, "mean_difference": 0.0767, "mean_absolute_difference_as_percent_of_the_mean_size": 4.7, "mean_absolute_difference_in_changes_between_members_as_percent_of_their_mean_size": 5.0}, "HISS against HSE06": {"on_each_member's_sign": {"agree": 3, "disagree": 0}, "on_each_pair's_order": {"agree": 3, "disagree": 0}, "mean_difference": 0.177, "mean_absolute_difference_as_percent_of_the_mean_size": 10.9, "mean_absolute_difference_in_changes_between_members_as_percent_of_their_mean_size": 11.0}, "r²SCAN against HSE06": {"on_each_member's_sign": {"agree": 3, "disagree": 0}, "on_each_pair's_order": {"agree": 3, "disagree": 0}, "mean_difference": -0.203, "mean_absolute_difference_as_percent_of_the_mean_size": 12.5, "mean_absolute_difference_in_changes_between_members_as_percent_of_their_mean_size": 4.0}}}, {"quantity": "the classical barrier to capturing an electron, in eV, where the level is in the gap and the curves give one under 2.5", "methods_and_checks": ["DFT, in supercells of 120 to 224 sites, with the screened hybrid HSE06, r²SCAN with 1/ε∞ of exact exchange (DD-r²SCAN), the middle-range hybrid HISS and plain r²SCAN. Each has its own band edges and its own curves, along the line between the two charges' minima. A small v is a vacancy. These missed their lab check: half of 16 in HSE06 were 0.12 to 2.3 eV where the measured activation energy is under 0.09, so a high one doesn't show that the real capture is slow."], "members": [{"member": "(+2/+1)", "note": "It lies on site 2 of O's 2 kinds (3 Hf at a mean 2.08 Å in the crystal). +2 is never the stable charge. Its own record has further notes. In In_Hf–S_O(+2), S has left its site. In In_Hf–S_O(+1), S has left its site. HSE06's is over 2.5."}, {"member": "(+1/0)", "note": "It lies on site 2 of O's 2 kinds (3 Hf at a mean 2.08 Å in the crystal). 0 is never the stable charge. Its own record has further notes. In In_Hf–S_O(+1), S has left its site."}, {"member": "(0/-1)", "note": "It lies on site 2 of O's 2 kinds (3 Hf at a mean 2.08 Å in the crystal). 0 is never the stable charge. HSE06's, DD-r²SCAN's, HISS's and r²SCAN's rest on an extended curve."}]}, {"quantity": "the classical barrier to capturing a hole, in eV, where the level is in the gap and the curves give one under 2.5", "methods_and_checks": ["DFT, in supercells of 120 to 224 sites, with the screened hybrid HSE06, r²SCAN with 1/ε∞ of exact exchange (DD-r²SCAN), the middle-range hybrid HISS and plain r²SCAN. Each has its own band edges and its own curves, along the line between the two charges' minima. A small v is a vacancy. These missed their lab check: half of 16 in HSE06 were 0.12 to 2.3 eV where the measured activation energy is under 0.09, so a high one doesn't show that the real capture is slow."], "members": [{"member": "(+2/+1)", "note": "It lies on site 2 of O's 2 kinds (3 Hf at a mean 2.08 Å in the crystal). +2 is never the stable charge. Its own record has further notes. In In_Hf–S_O(+2), S has left its site. In In_Hf–S_O(+1), S has left its site. r²SCAN's rests on an extended curve.", "HSE06": 0.0, "DD-r²SCAN": 0.06, "HISS": 0.04, "r²SCAN": 0.05}, {"member": "(+1/0)", "note": "It lies on site 2 of O's 2 kinds (3 Hf at a mean 2.08 Å in the crystal). 0 is never the stable charge. Its own record has further notes. In In_Hf–S_O(+1), S has left its site.", "HSE06": 0.02, "DD-r²SCAN": 0.07, "HISS": 0.06, "r²SCAN": 0.01}, {"member": "(0/-1)", "note": "It lies on site 2 of O's 2 kinds (3 Hf at a mean 2.08 Å in the crystal). 0 is never the stable charge. HSE06's and r²SCAN's rest on an extended curve.", "r²SCAN": 0.01}]}]}